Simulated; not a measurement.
{"defect": "Al in place of W", "place": "in the electrode's outer plane at interface 1", "stack": "amorphous HfO₂ between W(110) electrodes with 6.2 more O per nm²", "series": ["The electrode's outermost W site at interface 1, in a stack of amorphous HfO₂ between W(110) electrodes with 6.2 more O per nm², by what takes it", "Al in place of W, in a stack of amorphous HfO₂ between W(110) electrodes with 6.2 more O per nm², by its depth"], "model": "The clean cell has 250 atoms and an area of 114 Å², with sides of 10.4 and 11.0 Å. It repeats the electrode and the oxide with no vacuum, so it's a shorted capacitor with two interfaces, whose outer planes of metal are 19.9 Å apart. The electrode is 5 atomic planes of bcc W(110). It has r²SCAN's lattice. The oxide has 7 O atoms beyond its formula for each interface. So thin a glass lies partly in layers along the electrodes. The learned potential PET-MAD melted the oxide and cooled it over 19 ps to its bulk's density, with springs that kept the electrode whole and the layers from mixing. r²SCAN took the lowest of 3 such stacks, tried 28 local disturbances on it (none of the last round lowered it by over 0.06 eV), and relaxed its atoms and period. It is one model, and a real interface has many structures. A barrier comes from a straight line through the oxide's inner potentials, extended towards the metal, though in a glass they can bend. ", "method": "Plane-wave PAW DFT, with waves that fade out about a cutoff of 510 eV and end at 561, a shifted 2×2×1 k-mesh and 0.2 eV of Gaussian smearing, extrapolated to none. The meta-GGA r²SCAN relaxed all the atoms. The screened hybrid HSE06, the meta-GGA LAK and the GGA PBEsol are single points on its structures. Each functional's last run had a search for lower electronic states, and a free spin unless a note says otherwise. A hybrid gives the oxide the widest gap of these, and is the least suited to the metal. The learned potential PET-MAD relaxed 11 starts at this site. r²SCAN relaxed 2 of the resulting forms. Before r²SCAN's lowest form was chosen, another learned potential relaxed 64 distortions of the best so far, which gave no new form to try. The lattice is the clean stack's. Every formation energy includes r²SCAN's step to a 4×4×1 mesh, which is +0.06 eV. The oxide's band edges are its bulk's in the same functional, lined up by the potential at its inner atoms. A glass's lie in the tails of its bands. The cell is neutral, so any charge on the defect comes from the electrodes, whose Fermi level sets it. Every value is for this cell's 8.8 × 10¹³ defects per cm², with no correction to a lone defect. Inside the oxide that density favours smaller charges, lowers a positive defect's levels and raises a negative one's. No value has vibrations or temperature.", "known_errors": "Against 10 measured barriers for electrons, in stacks with stoichiometric interfaces, HSE06 was 1.34 eV off on average (42% of their size), mostly too low. That failed our check, as it did no better between like cases than predicting no change. Against 8 measured barriers for electrons, in stacks with oxidised interfaces, HSE06 was 0.80 eV off on average (25% of their size), mostly too low. That failed our check, as it did no better between like cases than predicting no change. A defect's shift of the barrier had the measured sign in 9 of 9 cases in HSE06, as a median over sites, though 7 of those medians were under 0.1 eV. No formation energy or size of a shift was checked. Where this model's barriers differ from a real gate's, a defect inside the oxide can take another charge there, and its energy differs by about its charge times that. In r²SCAN, doubling the cell's area (at one k-point) lowered the formation energies of charged defects inside the oxide by 0.07 to 0.21 eV in HfO₂ (four cases, averaging 3.5% of their mean size) and by 0.4 to 0.5 eV in SiO₂ (three, 23%). It moved two in amorphous Al₂O₃ by −0.1 and +0.7 eV, the second of which had rebuilt the small cell's glass, and two at an interface by up to 0.06 eV. A harder search, from other random starts, agreed within 0.02 eV in 22 of 23 sampled cases, and lowered one O vacancy in a glass by 1.4 eV (23%). Both used only PET-MAD. Further starts from another learned potential lowered 5 of 50 cases by over 0.1 eV, by a median of 0.4 eV (19%) and up to 4.8, and the method says whether this case had those. No search annealed, so a lower form can still be missed, above all in a glass.", "notes": ["In r²SCAN the bonding also changed over 5 Å from the defect (O125–Hf146 and W79–O134), which is particular to this model, and the bands' shifts include that dipole."], "conventions": "A formation energy exchanges atoms with fcc Al and bcc W. A solid element has its r²SCAN structure and no spin, and a hybrid's energy for a metal is a doubtful zero. Edges and peaks count from the Fermi level, and the near atoms' places from the defect, with z rising through the oxide from interface 1 to 2. The barrier runs from the Fermi level to the oxide's conduction edge. The bands' shift fades towards a far electrode because the two are shorted. The barrier's shift follows that of the bands back to the nearer interface, and a positive one raises the electrode's effective work function.", "the_site_in_the_clean_stack_in_r²SCAN": [{"atom": "W70", "bonds_angstrom": ["O 2.06", "O 2.42", "W 2.65", "W 2.67", "W 2.72", "W 2.73", "W 3.07", "W 3.20"], "bader_charge": 0.43}], "formation_energy_eV": {"HSE06": -1.17, "LAK": -1.18, "r²SCAN": -1.14, "PBEsol": -0.98}, "shift_of_that_barrier_eV": {"HSE06": 0.0, "LAK": 0.01, "r²SCAN": 0.01, "PBEsol": 0.01}, "agreement_of_the_functionals": {"formation_energy": "the same sign in all, with a spread of 0.20 eV, or 18% of its mean size", "shift_of_the_barrier": "within 0.02 eV of zero in all, with a spread of 0.01 eV"}, "relaxed_structure": {"r²SCAN": {"bonds_angstrom": {"Al251": {"O97": 1.82, "W53": 2.65, "W58": 2.65, "W69": 2.7, "W74": 2.8, "W71": 2.93, "W57": 2.97, "W54": 3.05}}, "new_bonds_between_host_atoms_angstrom": {"O125–Hf146": 2.79}, "broken_bonds_angstrom": {"W79–O134": 2.75}, "largest_move_of_a_host_atom_angstrom": {"within 5 Å": 0.34, "beyond": 0.34}, "near_atoms_angstrom": {"Al251": [0.0, 0.0, 0.0], "O97": [-0.07, 1.13, 1.42], "W53": [1.14, 1.1, -2.12], "W58": [-1.33, -1.0, -2.07], "W69": [2.64, -0.55, 0.08], "W74": [0.25, -2.78, 0.12], "O175": [-2.27, -0.62, 1.58], "W67": [-0.16, 2.84, 0.17], "W71": [-2.85, 0.7, 0.08], "W57": [1.33, -1.59, -2.13], "W54": [-1.52, 1.73, -2.0], "O141": [0.34, -1.49, 2.85], "O124": [2.46, 0.87, 1.95], "W66": [2.46, 2.16, 0.16], "Hf94": [0.78, 0.47, 3.16], "W75": [-2.57, -2.06, 0.19], "O140": [-2.73, 2.08, 1.73]}}}, "electrons": {"HSE06": {"oxide_edges_nearest_the_defect_in_the_clean_stack_eV": {"valence": -4.11}, "bader_charges": {"Al251": 1.82, "O97": -1.48, "W53": -0.28, "W58": -0.26, "W69": 0.05, "W74": 0.07, "W71": 0.6}, "their_changes_from_the_clean_stack": {"O97": -0.18, "W53": -0.34, "W58": -0.3, "W69": -0.26, "W74": -0.21, "W71": -0.06}, "spin_on_the_near_atoms_muB": 0.0, "shift_of_the_oxide's_bands_eV_by_distance_from_that_interface": {"4 Å": 0.02, "7 Å": 0.01, "10 Å": 0.0, "13 Å": -0.01, "16 Å": -0.01}}, "LAK": {"oxide_edges_nearest_the_defect_in_the_clean_stack_eV": {"valence": -3.47}, "bader_charges": {"Al251": 1.9, "O97": -1.47, "W53": -0.3, "W58": -0.29, "W69": 0.02, "W74": 0.06, "W71": 0.59}, "their_changes_from_the_clean_stack": {"O97": -0.16, "W53": -0.39, "W58": -0.34, "W69": -0.28, "W74": -0.22, "W71": -0.06}, "spin_on_the_near_atoms_muB": 0.0, "shift_of_the_oxide's_bands_eV_by_distance_from_that_interface": {"4 Å": 0.02, "7 Å": 0.01, "10 Å": 0.0, "13 Å": -0.01, "16 Å": 0.0}}, "r²SCAN": {"oxide_edges_nearest_the_defect_in_the_clean_stack_eV": {"valence": -3.37}, "bader_charges": {"Al251": 1.84, "O97": -1.46, "W53": -0.29, "W58": -0.27, "W69": 0.04, "W74": 0.07, "W71": 0.59}, "their_changes_from_the_clean_stack": {"O97": -0.18, "W53": -0.35, "W58": -0.31, "W69": -0.27, "W74": -0.21, "W71": -0.07}, "spin_on_the_near_atoms_muB": 0.0, "shift_of_the_oxide's_bands_eV_by_distance_from_that_interface": {"4 Å": 0.02, "7 Å": 0.01, "10 Å": 0.0, "13 Å": -0.01, "16 Å": 0.0}}, "PBEsol": {"oxide_edges_nearest_the_defect_in_the_clean_stack_eV": {"valence": -3.04}, "bader_charges": {"Al251": 1.66, "O97": -1.41, "W53": -0.24, "W58": -0.23, "W69": 0.08, "W74": 0.1, "W71": 0.59}, "their_changes_from_the_clean_stack": {"O97": -0.19, "W53": -0.29, "W58": -0.26, "W69": -0.24, "W74": -0.17, "W71": -0.07}, "spin_on_the_near_atoms_muB": 0.0, "shift_of_the_oxide's_bands_eV_by_distance_from_that_interface": {"4 Å": 0.02, "7 Å": 0.01, "10 Å": 0.0, "13 Å": -0.01, "16 Å": 0.0}}}, "run_times": ["search of the defect's forms with the learned potential PET-MAD (250 atoms): 228 s on 16 vCPUs (AMD EPYC).", "relaxation with r²SCAN, 3 runs (250 atoms): 175 to 1,646 s each on 16 vCPUs (AMD EPYC, Intel Xeon).", "single point with r²SCAN, 4 runs (250 atoms): 482 to 1,830 s each on 32 vCPUs (AMD EPYC, Intel Xeon).", "relaxations with a learned potential, and not DFT (250 atoms): 15 s on one shared H100.", "relaxation with r²SCAN (250 atoms): 22 s on one H100.", "single point with HSE06, 2 runs (250 atoms): 222 to 274 s each on one H100.", "single point with LAK (250 atoms): 974 s on 32 vCPUs (AMD EPYC).", "single point with LAK (250 atoms): 83 s on one H100.", "single point with PBEsol (250 atoms): 487 s on 32 vCPUs (AMD EPYC).", "single point with PBEsol (250 atoms): 38 s on one H100."]}